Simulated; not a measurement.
{"formula": "NbBS", "space_group": "P-3m1", "property": "orbital make-up of the electronic states", "method": {"name": "r²SCAN+rVV10, with Löwdin's projections of the states", "program": "our DFT code", "known_error": "In our tests on 61 crystals, our DFT code and VASP agreed within 0.05 eV on a centre and 1 point on a share nine times in ten, but another choice of orbitals often changes a share by 10 to 60% of itself, and typically moves a centre by 0.1 eV, or by 0.3 for an early metal's d and 0.7 for a metal's p."}, "notes": ["Our DFT code projects the states on free atoms' orbitals, made orthogonal by Löwdin's method, and our own script averages over energy, so counts and shares are approximate.", "A shell's centre is the mean energy of the middle 80% of its filled states, over all its element's atoms, and its marks are the means around their 10% and 90% points. Its count includes its share of the bonds, so a formally empty shell has one too.", "Energies are from the Fermi level, and states are counted down to −17 eV. A shell may have gaps between its marks, so its centre is a mean and needn't be a level. Weight in a distant band can pull a mark far out, and the centre too.", "Densities of states are of both spins, and are converged to about 5%, except beside narrow peaks and in dips. Those at the Fermi level are averaged over about 0.1 eV, so beside a steep edge they take in its tail.", "The rest of the states lies in shells that aren't named, such as most elements' outer s, or in no orbital, as between the atoms. Most metals' empty p shells aren't projected on, so their neighbours' counts and shares take in part of that weight."], "caution": "The crystal's structure or ground state is in some doubt; see the notes after the results.", "structure": {"cell": {"a": 3.202, "c": 9.526}, "sites": [["Nb", "2c", 0, 0, 0.1665], ["B", "2d", "1/3", "2/3", 0.0007], ["S", "2d", "1/3", "2/3", 0.6621]], "relaxed_in": "r²SCAN+rVV10", "starting_structure": "a calculated one from the Alexandria database"}, "values": {"filled_shells": {"Nb 4d": {"electrons_per_atom": 4.1, "centre_eV": null, "lower_mark_eV": null, "upper_mark_eV": -1.1}, "B 2p": {"electrons_per_atom": 2.5, "centre_eV": null, "lower_mark_eV": null, "upper_mark_eV": -2.4}, "S 3p": {"electrons_per_atom": 4.3, "centre_eV": -3.43, "lower_mark_eV": -5.5, "upper_mark_eV": -1.5}}, "states_at_the_fermi_level_per_eV_per_atom": 0.2, "mean_states_per_eV_per_atom_in_ranges_from_the_fermi_level": {"−1.5 to 0 eV": 0.24, "−0.3 to 0 eV": 0.13, "0 to 0.3 eV": 0.23, "0 to 1.5 eV": 0.2}, "shares_at_the_fermi_level_percent": {"Nb 4d": 74, "S 3p": 16, "B 2p": 8, "the rest": 2}, "states_at_the_fermi_level_per_eV_per_atom_of_its_element": {"Nb 4d": 0.44, "B 2p": 0.046, "S 3p": 0.097}}, "ground_state": {"method": "r²SCAN+rVV10", "program": "our DFT code", "energy_above_hull_meV_per_atom": 18, "magnetic_order": "none"}, "notes_on_the_results": {"notes": ["Part of Nb 4d lies far down, among the s bands, which pull its lower mark down to −9.7 eV, and can pull its centre too, which comes out at −3.91 eV, so neither is given as a value.", "Part of B 2p lies far down, among the s bands, which pull its lower mark down to −10.0 eV, and can pull its centre too, which comes out at −5.53 eV, so neither is given as a value.", "Within 1.5 eV of the Fermi level the density of states, per eV and atom and averaged over about 0.1 eV, is highest (0.42) at the lower end of that range. Within 1.5 eV of the Fermi level it is lowest (0.12) at −0.15 eV.", "The remaining notes are on the crystal's structure and ground state.", "The crystal's relaxation began in space group C2/m with 6 atoms in the primitive cell, and ended within 0.03 Å of the higher symmetry of space group P-3m1.", "The crystal lies 18 meV per atom above another structure of this formula, one from our own calculations in space group R3m."]}, "run_times": {"this_property": ["Our DFT code, r²SCAN+rVV10 single point with density of states (6 atoms, 676 k-points, 4,032-point k-mesh for the density of states): 18 s on 16 vCPUs (AMD EPYC)."]}}